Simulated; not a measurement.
{"material": "amorphous Ti₅₃Hf₂₇Mg₂₀ oxide", "family": "amorphous high-κ oxides", "design": {"base": "Ti", "second": "Hf", "second_percent": 27, "third": "Mg", "third_percent": 20, "fourth": null, "fourth_percent": 0, "nitrogen": 0}, "nominal_atomic_percent": {"Hf": 9.64, "Mg": 7.14, "O": 64.29, "Ti": 18.93}, "method": "One cell of this glass, which learned potentials quenched from the melt and DFT then relaxed. One cell's values scatter about the glass's. Springs kept the hot anions from pairing. So fast a quench leaves more disorder than a real glass has, and the composition may really crystallise or unmix. VASP then calculated the cells in r²SCAN+rVV10 at one k-point, without spin. A cell counts as relaxed if no force is over 0.15 eV/Å. A learned potential proposes how the ions follow a strain or a field, and directions in which it slides are pinned. That can leave one cell's modulus a fifth too high. The moduli are Voigt's averages, an upper bound. Neighbours are counted within 1.32 times the cation's usual distance to its three nearest anions, and their means are over the cations. The mean bond length averages each kind of bond's median. The formation energy is from the elements' crystals and molecules, whose runs had their own cutoff and k-meshes, with no correction. The electrons' responses are plain r²SCAN's. The spectrum is of independent electrons on a finer mesh, with the empty bands raised by HSE06's shift. Tauc's line is fitted where α is 30,000 to 200,000 per cm, and no gap is given where it ends well below the cells' lowest transitions. The index is at 633 nm, from ε∞ in a finite field, with that spectrum's dispersion.", "check_against_measurements": {"summary": "Against measurements on dense films and bulk glasses of oxides and oxynitrides, this method's mean error, and its root-mean-square error in a change, were: density 1% low and 5% (45 cases); Young's modulus 18% low and 21% (29 cases); index 1% high and 3% (34 cases); dielectric constant κ 3% low and 37% (76 cases); Tauc gap 13% low and 23% (31 cases, and 1 with no value). Over amorphous materials of all sorts, they were 1% high and 2% for 50 bond lengths, and 1% high and 13% for 53 coordination numbers. No formation energy or thermal conductivity was compared.", "properties": {"density": {"bar": "met", "least_change_taken_as_resolved": "12%"}, "Young's modulus": {"bar": "missed, with an error in a change of 21% (23% among films), against a bar of 11% and 64% for predicting no change", "least_change_taken_as_resolved": "26%"}, "refractive index": {"bar": "missed, with an error in a change of 4.1% among films, against a bar of 3.5% and 19% for predicting no change", "least_change_taken_as_resolved": "7%"}, "dielectric constant κ": {"bar": "missed, with an error in a change of 37% (45% among films), against a bar of 15% and 90% for predicting no change", "least_change_taken_as_resolved": "57%"}, "Tauc gap": {"bar": "missed, with an error in a change of 23%, against a bar of 9% and 39% for predicting no change", "least_change_taken_as_resolved": "26%"}, "mean bond length": {"bar": "missed, with an error in a change of 2.7% among films, against a bar of 2% and 22% for predicting no change", "least_change_taken_as_resolved": "4%"}, "mean coordination number": {"bar": "missed, with an error in a change of 13% (15% among films), against a bar of 10% and 69% for predicting no change", "least_change_taken_as_resolved": "17%"}}}, "atoms_in_the_cell": {"Hf": 9, "Mg": 7, "O": 63, "Ti": 19}, "density_g_per_cm3": 5.292, "youngs_modulus_gpa": 130.778, "mean_coordination": 5.686, "mean_bond_length_angstrom": 2.006, "formation_energy_ev_per_atom": -3.367, "static_dielectric_constant": 18.756, "refractive_index": 2.159, "tauc_gap_ev": 4.289, "bulk_modulus_gpa": 117.191, "shear_modulus_gpa": 49.763, "electronic_dielectric_constant": 4.449, "hse06_gap_between_levels_at_gamma_ev": 4.397, "failures": [], "structure_from_the_learned_potential": {"cubic_cell_side_angstrom": 10.519, "positions_angstrom": {"Hf": [[0.794, 5.447, 2.415], [3.371, 10.206, 9.828], [5.037, 8.51, 5.616], [2.451, 8.276, 1.784], [2.617, 0.582, 6.588], [4.122, 0.284, 3.137], [8.488, 6.816, 10.352], [6.281, 7.577, 2.157], [8.41, 4.81, 4.353]], "Mg": [[10.26, 6.455, 6.731], [3.074, 3.68, 8.873], [7.332, 1.846, 5.222], [10.175, 4.207, 10.397], [0.838, 0.274, 3.424], [7.229, 3.75, 9.106], [3.853, 5.38, 1.68]], "O": [[1.311, 4.676, 9.462], [3.287, 5.734, 8.262], [6.996, 2.813, 0.625], [6.954, 10.302, 8.827], [5.882, 2.099, 6.605], [3.352, 10.063, 1.353], [1.21, 3.179, 5.165], [7.023, 4.619, 7.415], [2.135, 1.652, 2.97], [1.913, 2.327, 7.72], [9.889, 8.333, 0.015], [0.656, 9.372, 2.017], [9.799, 0.975, 2.314], [9.991, 5.98, 1.047], [3.525, 1.451, 4.99], [6.525, 3.846, 4.75], [3.724, 4.06, 5.808], [3.091, 9.146, 6.24], [2.669, 4.278, 2.922], [1.558, 7.16, 3.315], [8.937, 2.982, 5.329], [8.316, 4.748, 10.278], [1.671, 6.376, 6.032], [6.612, 6.25, 0.563], [0.175, 8.448, 5.72], [9.46, 9.449, 7.987], [8.337, 6.841, 8.407], [10.389, 0.081, 10.051], [8.294, 10.43, 5.349], [7.416, 5.93, 2.912], [7.455, 8.47, 0.59], [3.711, 7.097, 4.963], [6.341, 8.23, 7.005], [0.83, 0.414, 5.46], [0.739, 3.573, 1.423], [5.311, 5.97, 6.433], [3.489, 3.794, 0.356], [4.367, 2.0, 2.076], [2.135, 8.519, 10.155], [8.38, 6.336, 5.746], [2.227, 6.308, 0.903], [4.925, 8.915, 9.971], [8.506, 9.138, 2.78], [1.681, 10.286, 8.372], [10.202, 4.478, 7.203], [5.176, 3.094, 9.018], [8.091, 0.496, 0.477], [6.453, 8.093, 4.163], [4.342, 7.281, 2.095], [9.958, 1.246, 7.488], [8.486, 3.614, 2.523], [5.477, 4.316, 1.801], [9.935, 2.424, 9.699], [2.708, 9.394, 3.687], [0.639, 7.173, 8.47], [2.247, 1.546, 10.388], [10.265, 5.257, 4.021], [5.422, 10.289, 4.711], [5.166, 0.935, 10.335], [5.868, 9.743, 2.168], [7.2, 1.233, 3.299], [7.646, 2.023, 8.467], [4.169, 0.472, 7.984]], "Ti": [[5.115, 2.769, 0.62], [10.371, 2.957, 6.474], [1.928, 7.961, 4.998], [3.412, 5.802, 6.351], [5.799, 1.392, 8.34], [0.422, 8.929, 9.126], [7.211, 4.654, 1.453], [2.715, 3.056, 4.383], [8.67, 0.647, 9.046], [1.952, 6.295, 9.477], [5.711, 3.988, 6.282], [7.224, 9.836, 3.827], [0.824, 1.527, 9.107], [8.248, 1.845, 1.956], [2.286, 2.706, 1.44], [9.554, 9.744, 1.311], [9.871, 10.056, 6.252], [7.151, 6.559, 7.062], [6.304, 9.858, 0.057]]}}, "structure_relaxed_by_dft": {"cubic_cell_side_angstrom": 10.504, "positions_angstrom": {"Hf": [[0.811, 5.429, 2.407], [3.372, 10.2, 9.815], [5.03, 8.414, 5.609], [2.456, 8.266, 1.779], [2.622, 0.567, 6.576], [4.123, 0.276, 3.136], [8.496, 6.804, 10.32], [6.289, 7.575, 2.147], [8.409, 4.809, 4.33]], "Mg": [[10.226, 6.449, 6.754], [3.08, 3.668, 8.863], [7.318, 1.859, 5.223], [10.159, 4.178, 10.395], [0.84, 0.281, 3.419], [7.201, 3.746, 9.077], [3.859, 5.375, 1.675]], "O": [[1.308, 4.634, 9.448], [3.285, 5.717, 8.261], [6.991, 2.807, 0.613], [6.942, 10.302, 8.82], [5.861, 2.149, 6.599], [3.353, 10.055, 1.351], [1.22, 3.172, 5.16], [6.916, 4.676, 7.438], [2.14, 1.644, 2.974], [1.941, 2.314, 7.715], [9.875, 8.321, 0.031], [0.655, 9.368, 2.015], [9.768, 0.965, 2.337], [9.989, 5.953, 1.029], [3.538, 1.448, 4.989], [6.52, 3.864, 4.732], [3.724, 4.076, 5.793], [3.094, 9.11, 6.227], [2.669, 4.285, 2.921], [1.519, 7.168, 3.296], [8.923, 2.983, 5.32], [8.306, 4.736, 10.241], [1.647, 6.375, 6.041], [6.61, 6.247, 0.549], [0.151, 8.433, 5.737], [9.448, 9.454, 7.993], [8.383, 6.819, 8.368], [10.388, 0.082, 10.044], [8.274, 10.431, 5.355], [7.43, 5.926, 2.885], [7.457, 8.458, 0.569], [3.646, 7.064, 4.9], [6.379, 8.261, 6.995], [0.833, 0.414, 5.454], [0.745, 3.548, 1.424], [5.277, 6.079, 6.374], [3.48, 3.794, 0.357], [4.363, 1.995, 2.077], [2.125, 8.524, 10.149], [8.369, 6.306, 5.734], [2.232, 6.295, 0.899], [4.914, 8.895, 9.958], [8.466, 9.085, 2.782], [1.682, 10.275, 8.353], [10.188, 4.463, 7.205], [5.167, 3.084, 9.034], [8.083, 0.488, 0.481], [6.442, 8.052, 4.153], [4.341, 7.28, 2.094], [9.964, 1.25, 7.483], [8.472, 3.598, 2.517], [5.476, 4.312, 1.783], [9.894, 2.398, 9.699], [2.688, 9.391, 3.682], [0.637, 7.157, 8.475], [2.247, 1.546, 10.369], [10.269, 5.229, 4.012], [5.407, 10.222, 4.716], [5.158, 0.933, 10.314], [5.858, 9.728, 2.164], [7.179, 1.226, 3.309], [7.642, 2.028, 8.416], [4.175, 0.464, 7.964]], "Ti": [[5.112, 2.775, 0.615], [10.357, 2.949, 6.458], [1.914, 7.957, 4.973], [3.378, 5.815, 6.342], [5.795, 1.377, 8.336], [0.437, 8.918, 9.136], [7.217, 4.655, 1.427], [2.724, 3.049, 4.373], [8.664, 0.654, 9.039], [1.939, 6.256, 9.466], [5.678, 4.006, 6.247], [7.201, 9.816, 3.856], [0.818, 1.531, 9.088], [8.222, 1.836, 1.956], [2.295, 2.687, 1.435], [9.527, 9.717, 1.337], [9.855, 10.038, 6.253], [7.148, 6.584, 7.05], [6.291, 9.836, 0.07]]}}, "run_times": ["melt and quench on the learned potential PET-MAD-S 1.6 (with VASP's single points, to correct its pressure), 6 runs (98 to 101 atoms): 5,715 to 6,112 s each on 4 vCPUs (AMD EPYC).", "r²SCAN+rVV10 relaxation in VASP, 6 runs (98 to 101 atoms): 290 to 2,368 s each on 16 vCPUs (AMD EPYC, Intel Xeon).", "r²SCAN response to a field in VASP, 4 runs (98 to 101 atoms): 852 to 1,739 s each on 16 vCPUs (AMD EPYC, Intel Xeon).", "r²SCAN+rVV10 force constants in VASP, 4 runs (98 to 101 atoms): 692 to 1,055 s each on 16 vCPUs (AMD EPYC, Intel Xeon).", "r²SCAN+rVV10 elastic constants in VASP, 6 runs (98 to 101 atoms): 1,073 to 1,873 s each on 16 vCPUs (AMD EPYC, Intel Xeon).", "HSE06 levels in VASP, 4 runs (98 to 101 atoms): 254 to 277 s each on 16 vCPUs (AMD EPYC).", "r²SCAN optical spectrum in VASP, 4 runs (98 to 101 atoms): 528 to 1,312 s each on 16 vCPUs (AMD EPYC, Intel Xeon)."]}